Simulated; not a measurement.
{"formula": "Y2MgRu", "space_group": "Pnma", "property": "orbital make-up of the electronic states", "method": {"name": "r²SCAN, with Löwdin's projections of the states", "program": "our DFT code", "known_error": "In our tests on 61 crystals, our DFT code and VASP agreed within 0.05 eV on a centre and 1 point on a share nine times in ten, but another choice of orbitals often changes a share by 10 to 60% of itself, and typically moves a centre by 0.1 eV, or by 0.3 for an early metal's d and 0.7 for a metal's p."}, "notes": ["Our DFT code projects the states on free atoms' orbitals, made orthogonal by Löwdin's method, and our own script averages over energy, so counts and shares are approximate.", "A shell's centre is the mean energy of the middle 80% of its filled states, over all its element's atoms, and its marks are the means around their 10% and 90% points. Its count includes its share of the bonds, so a formally empty shell has one too.", "Energies are from the Fermi level, and states are counted down to −12 eV, or −17 for Y 4d. A shell may have gaps between its marks, so its centre is a mean and needn't be a level. Weight in a distant band can pull a mark far out, and the centre too.", "Densities of states are of both spins, and are converged to about 5%, except beside narrow peaks and in dips. Those at the Fermi level are averaged over about 0.1 eV, so beside a steep edge they take in its tail.", "The rest of the states lies in shells that aren't named, such as most elements' outer s, or in no orbital, as between the atoms. Most metals' empty p shells aren't projected on, so their neighbours' counts and shares take in part of that weight.", "The d shell of Y is wide enough to take in part of the neighbours' states, so its weight in the filled states and at the Fermi level can be too high."], "values": {"filled_shells": {"Y 4d": {"electrons_per_atom": 2.1, "centre_eV": -1.74, "lower_mark_eV": -3.0, "upper_mark_eV": -0.3}, "Ru 4d": {"electrons_per_atom": 7.7, "centre_eV": -1.89, "lower_mark_eV": -2.6, "upper_mark_eV": -1.0}}, "states_at_the_fermi_level_per_eV_per_atom": 0.56, "mean_states_per_eV_per_atom_in_ranges_from_the_fermi_level": {"−1.5 to 0 eV": 0.7, "−0.3 to 0 eV": 0.62, "0 to 0.3 eV": 0.66, "0 to 1.5 eV": 0.88}, "shares_at_the_fermi_level_percent": {"Y 4d": 52, "Ru 4d": 18, "the rest": 30}, "states_at_the_fermi_level_per_eV_per_atom_of_its_element": {"Y 4d": 0.58, "Ru 4d": 0.4}}, "structure": {"cell": {"a": 7.536, "b": 7.255, "c": 7.462}, "sites": [["Y", "8d", 0.1629, 0.0036, 0.1607], ["Mg", "4c", 0.0093, 0.25, 0.4816], ["Ru", "4c", 0.3623, 0.25, 0.3638]], "relaxed_in": "r²SCAN", "starting_structure": "a calculated one from the Open Quantum Materials Database"}, "ground_state": {"method": "r²SCAN", "program": "our DFT code", "energy_above_hull_meV_per_atom": 71, "magnetic_order": "none"}, "notes_on_the_results": {"notes": ["Within 1.5 eV of the Fermi level the density of states, per eV and atom and averaged over about 0.1 eV, is highest (1.79) at the lower end of that range. Within 1.5 eV of the Fermi level it is lowest (0.46) at −0.85 eV.", "The remaining notes are on the crystal's structure and ground state.", "The crystal lies 71 meV per atom above another structure of this formula, one built by analogy with a form of Sc₂MgRu, in space group P4/mmm."]}, "run_times": {"this_property": ["Our DFT code, r²SCAN single point with density of states (16 atoms, 5×5×5 k-mesh, 9×9×9 k-mesh for the density of states): 63 s on 16 vCPUs (Intel Xeon)."]}}